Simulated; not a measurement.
{"formula": "Ca2AsI", "space_group": "R-3m", "property": "orbital make-up of the electronic states", "method": {"name": "r²SCAN+rVV10, with Löwdin's projections of the states", "program": "our DFT code", "known_error": "In our tests on 61 crystals, our DFT code and VASP agreed within 0.05 eV on a centre and 1 point on a share nine times in ten, but another choice of orbitals often changes a share by 10 to 60% of itself, and typically moves a centre by 0.1 eV, or by 0.3 for an early metal's d and 0.7 for a metal's p."}, "notes": ["Our DFT code projects the states on free atoms' orbitals, made orthogonal by Löwdin's method, and our own script averages over energy, so counts and shares are approximate.", "A shell's centre is the mean energy of the middle 80% of its filled states, over all its element's atoms, and its marks are the means around their 10% and 90% points. Its count includes its share of the bonds, so a formally empty shell has one too.", "Energies are from the valence-band top, and states are counted down to −17 eV. A shell may have gaps between its marks, so its centre is a mean and needn't be a level. Weight in a distant band can pull a mark far out, and the centre too.", "The shares of the highest filled and the lowest empty state are means over any states that are degenerate with them. Those within 0.3 eV can differ, since a flatter band nearby can outweigh that state.", "The rest of the states lies in shells that aren't named, such as most elements' outer s, or in no orbital, as between the atoms. Most metals' empty p shells aren't projected on, so their neighbours' counts and shares take in part of that weight.", "The empty d shell of Ca is projected on for the shares, and not for the counts.", "The d shell of Ca is wide enough to take in part of the neighbours' states, so its weight in the filled states can be too high.", "These states are calculated without spin–orbit coupling, which would split I 5p.", "The remaining notes are on the crystal's structure and ground state.", "The gap in r²SCAN+rVV10 is typically 20 to 30% too narrow, by our tests."], "values": {"filled_shells": {"As 4s": {"electrons_per_atom": 1.8, "centre_eV": -9.0, "lower_mark_eV": -9.2, "upper_mark_eV": -8.7}, "As 4p": {"electrons_per_atom": 5.0, "centre_eV": -0.82, "lower_mark_eV": -1.7, "upper_mark_eV": -0.3}, "I 5p": {"electrons_per_atom": 5.7, "centre_eV": -3.75, "lower_mark_eV": -4.5, "upper_mark_eV": -2.8}}, "shares_within_0.3_eV_of_the_valence_band_top_percent": {"As 4p": 70, "Ca 3d": 27, "I 5p": 1, "the rest": 1}, "shares_within_0.3_eV_of_the_conduction_band_bottom_percent": {"Ca 3d": 89, "As 4p": 1, "I 5p": 1, "the rest": 10}, "shares_of_the_highest_filled_state_percent": {"As 4p": 69, "Ca 3d": 26, "I 5p": 5, "the rest": 1}, "shares_of_the_lowest_empty_state_percent": {"Ca 3d": 90, "the rest": 10}}, "structure": {"cell": {"a": 4.361, "c": 22.166}, "sites": [["Ca", "6c", 0, 0, 0.2683], ["As", "3a", 0, 0, 0], ["I", "3b", 0, 0, 0.5]], "relaxed_in": "r²SCAN+rVV10", "starting_structure": "a measured one from the Crystallography Open Database"}, "ground_state": {"method": "r²SCAN+rVV10", "program": "our DFT code", "energy_above_hull_meV_per_atom": 0, "magnetic_order": "none"}, "run_times": {"this_property": ["Our DFT code, r²SCAN+rVV10 single point with density of states, 2 runs (4 atoms, 7×7×7 k-mesh, 15×15×15 k-mesh for the density of states): 8 to 9 s each on 16 vCPUs (AMD EPYC).", "Of these, the runs added for the analysis of the shells (methods run: r²SCAN+rVV10) used 2.1 vCPU-minutes.", "Of these, the runs added for the analysis of the band edges (methods run: r²SCAN+rVV10) used 2.4 vCPU-minutes.", "A calculation may also rest on runs that weren't added for it."]}}